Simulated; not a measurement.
{"material": "amorphous Sc₀.₉Ba₀.₁O₁.₄₅ on 4H-SiC", "family": "amorphous insulators on GaN and silicon carbide", "design": {"channel": "4H-SiC", "host": "Sc", "guest": "Ba", "share": 0.1, "nitrogen": 0}, "what": "one periodic stack of amorphous Sc₀.₉Ba₀.₁O₁.₄₅ and 4H-SiC(0001), with two interfaces", "formula": "Ba4Sc36C120H24O70Si120", "method": "Quenched from the melt with the learned potential PET-MAD, and partly relaxed in r²SCAN with the channel's inner planes held. The barriers use this stack's line-up, HSE06 edges for the channel, and dielectric-dependent PBE0 edges for the vibrating glass. The channel is two mirrored halves, whose backs are capped with hydrogen and face each other across a gap.", "check_against_measurements": {"summary": "Barriers for holes were compared with 18 photoemission values from three groups, mostly of simple oxides on GaN. A change of insulator within one group's values was 0.63 eV off, against 1.03 eV for predicting no change, but among the metal oxides alone it was hardly better than predicting no change. Barriers for electrons failed the same check (1.6 eV off, no better than no change), and oxynitrides, the interface's own dipole and the other properties are unchecked.", "properties": {"barrier for holes": {"bar": "missed, with an error in a change of 0.63 eV, where 0.5 was allowed and predicting no change gives 1.03", "least_change_taken_as_resolved": "0.65 eV"}}, "failed": {"barrier for electrons": "an error in a change of 1.63 eV, against a bar of 0.50 and 1.60 for predicting no change"}}, "known_limit": "Against 12 measured cases on GaN and SiC, ten of this method's conduction edges were within about 0.8 eV, as often high as low. MgO's was about 3 eV too low, and that of an oxide of Al and Ti 1.5 eV too high. So a change in the barrier for electrons between insulators was no better than predicting none.", "caveats": ["By our own rule, a cell is partly crystallised if its cations' strongest Bragg peak is over half a perfect crystal's. Glassy ones have 0.15 to 0.4 of it, and some lie between.", "The hybrid's gaps of these glasses can miss those of real films by about 2 eV either way. Silica's is 9.9 eV against a measured 8.9 (Afanas'ev and Stesmans, 2000), and MgO's barriers on GaN are 2.3 eV for holes and 0.1 for electrons, against a measured 1.2 and 2.8 (Supardan and colleagues, 2019)."], "quench_ps": 13.8, "partly_crystallised": false, "strongest_bragg_peak_of_the_cations": 0.391, "barriers_ev": {"electrons": 0.922, "holes": 1.82}, "r2scan_gap_at_one_k_point_ev": 0.882, "largest_force_left_ev_angstrom": 0.079, "structure_from_learned_potential": {"lattice_angstrom": [[9.228, 5.328, 0.0], [-9.228, 5.328, 0.0], [0.0, 0.0, 46.342]], "sites_fractional": [["Si", 0.0006, 0.504, 0.5932], ["Si", 0.1675, 0.8357, 0.5922], ["Si", 0.0035, 0.0008, 0.5907], ["Si", 0.1659, 0.338, 0.5926], ["Si", 0.3368, 0.6705, 0.5934], ["Si", 0.3364, 0.1678, 0.5905], ["Si", 0.4977, 0.501, 0.5904], ["Si", 0.6697, 0.8403, 0.5916], ["Si", 0.501, 0.0023, 0.593], ["Si", 0.6666, 0.3379, 0.5928], ["Si", 0.8296, 0.6672, 0.5913], ["Si", 0.835, 0.1741, 0.5916], ["C", 0.1686, 0.6694, 0.5792], ["C", 0.3348, 0.0002, 0.5781], ["C", 0.1688, 0.1708, 0.5784], ["C", 0.3318, 0.5024, 0.5781], ["C", 0.5018, 0.8374, 0.5785], ["C", 0.5014, 0.3359, 0.5774], ["C", 0.6651, 0.6702, 0.578], ["C", 0.8369, 0.0061, 0.5782], ["C", 0.6662, 0.1695, 0.5788], ["C", 0.8335, 0.5023, 0.5785], ["C", 0.9998, 0.8326, 0.5778], ["C", 0.001, 0.3377, 0.5783], ["Si", 0.167, 0.667, 0.5379], ["Si", 0.3337, 0.9996, 0.5372], ["Si", 0.167, 0.1678, 0.5373], ["Si", 0.3326, 0.5004, 0.5373], ["Si", 0.5, 0.834, 0.5375], ["Si", 0.5005, 0.3337, 0.537], ["Si", 0.6663, 0.6674, 0.5371], ["Si", 0.8338, 0.0012, 0.5372], ["Si", 0.6663, 0.167, 0.5376], ["Si", 0.8334, 0.5002, 0.5376], ["Si", 0.0, 0.8328, 0.5371], ["Si", 0.0003, 0.3342, 0.5374], ["C", 0.1667, 0.5, 0.5236], ["C", 0.3333, 0.8333, 0.5236], ["C", 0.1667, 1.0, 0.5236], ["C", 0.3333, 0.3333, 0.5236], ["C", 0.5, 0.6667, 0.5236], ["C", 0.5, 0.1667, 0.5236], ["C", 0.6667, 0.5, 0.5236], ["C", 0.8333, 0.8333, 0.5236], ["C", 0.6667, 1.0, 0.5236], ["C", 0.8333, 0.3333, 0.5236], ["C", 0.0, 0.6667, 0.5236], ["C", 0.0, 0.1667, 0.5236], ["Si", 0.1667, 0.5, 0.4827], ["Si", 0.3333, 0.8333, 0.4827], ["Si", 0.1667, 1.0, 0.4827], ["Si", 0.3333, 0.3333, 0.4827], ["Si", 0.5, 0.6667, 0.4827], ["Si", 0.5, 0.1667, 0.4827], ["Si", 0.6667, 0.5, 0.4827], ["Si", 0.8333, 0.8333, 0.4827], ["Si", 0.6667, 1.0, 0.4827], ["Si", 0.8333, 0.3333, 0.4827], ["Si", 0.0, 0.6667, 0.4827], ["Si", 0.0, 0.1667, 0.4827], ["C", 0.1667, 0.6667, 0.4691], ["C", 0.3333, 0.0, 0.4691], ["C", 0.1667, 0.1667, 0.4691], ["C", 0.3333, 0.5, 0.4691], ["C", 0.5, 0.8333, 0.4691], ["C", 0.5, 0.3333, 0.4691], ["C", 0.6667, 0.6667, 0.4691], ["C", 0.8333, 0.0, 0.4691], ["C", 0.6667, 0.1667, 0.4691], ["C", 0.8333, 0.5, 0.4691], ["C", 0.0, 0.8333, 0.4691], ["C", 0.0, 0.3333, 0.4691], ["Si", 0.1667, 0.6667, 0.4283], ["Si", 0.3333, 0.0, 0.4283], ["Si", 0.1667, 0.1667, 0.4283], ["Si", 0.3333, 0.5, 0.4283], ["Si", 0.5, 0.8333, 0.4283], ["Si", 0.5, 0.3333, 0.4283], ["Si", 0.6667, 0.6667, 0.4283], ["Si", 0.8333, 0.0, 0.4283], ["Si", 0.6667, 0.1667, 0.4283], ["Si", 0.8333, 0.5, 0.4283], ["Si", 0.0, 0.8333, 0.4283], ["Si", 0.0, 0.3333, 0.4283], ["C", 1.0, 0.5, 0.4149], ["C", 0.1667, 0.8333, 0.4149], ["C", 0.0, 0.0, 0.4149], ["C", 0.1667, 0.3333, 0.4149], ["C", 0.3333, 0.6667, 0.4149], ["C", 0.3333, 0.1667, 0.4149], ["C", 0.5, 0.5, 0.4149], ["C", 0.6667, 0.8333, 0.4149], ["C", 0.5, 1.0, 0.4149], ["C", 0.6667, 0.3333, 0.4149], ["C", 0.8333, 0.6667, 0.4149], ["C", 0.8333, 0.1667, 0.4149], ["Si", 1.0, 0.5, 0.374], ["Si", 0.1667, 0.8333, 0.374], ["Si", 0.0, 0.0, 0.374], ["Si", 0.1667, 0.3333, 0.374], ["Si", 0.3333, 0.6667, 0.374], ["Si", 0.3333, 0.1667, 0.374], ["Si", 0.5, 0.5, 0.374], ["Si", 0.6667, 0.8333, 0.374], ["Si", 0.5, 1.0, 0.374], ["Si", 0.6667, 0.3333, 0.374], ["Si", 0.8333, 0.6667, 0.374], ["Si", 0.8333, 0.1667, 0.374], ["C", 0.1667, 0.6667, 0.3604], ["C", 0.3333, 0.0, 0.3604], ["C", 0.1667, 0.1667, 0.3604], ["C", 0.3333, 0.5, 0.3604], ["C", 0.5, 0.8333, 0.3604], ["C", 0.5, 0.3333, 0.3604], ["C", 0.6667, 0.6667, 0.3604], ["C", 0.8333, 0.0, 0.3604], ["C", 0.6667, 0.1667, 0.3604], ["C", 0.8333, 0.5, 0.3604], ["C", 0.0, 0.8333, 0.3604], ["C", 0.0, 0.3333, 0.3604], ["H", 0.1667, 0.6667, 0.3373], ["H", 0.3333, 0.0, 0.3373], ["H", 0.1667, 0.1667, 0.3373], ["H", 0.3333, 0.5, 0.3373], ["H", 0.5, 0.8333, 0.3373], ["H", 0.5, 0.3333, 0.3373], ["H", 0.6667, 0.6667, 0.3373], ["H", 0.8333, 0.0, 0.3373], ["H", 0.6667, 0.1667, 0.3373], ["H", 0.8333, 0.5, 0.3373], ["H", 0.0, 0.8333, 0.3373], ["H", 0.0, 0.3333, 0.3373], ["Si", 0.0011, 0.5043, 0.0005], ["Si", 0.1705, 0.8359, 0.9994], ["Si", 0.0002, 0.0019, 0.0074], ["Si", 0.1682, 0.3387, 0.9997], ["Si", 0.3335, 0.6695, 0.9997], ["Si", 0.3383, 0.168, 0.9991], ["Si", 0.4986, 0.4999, 0.0004], ["Si", 0.6648, 0.8286, 0.9987], ["Si", 0.5018, 0.0016, 0.999], ["Si", 0.6673, 0.3344, 0.0001], ["Si", 0.8305, 0.6671, 1.0], ["Si", 0.8348, 0.1727, 0.999], ["C", 0.1671, 0.6695, 0.0139], ["C", 0.3348, 0.0015, 0.0132], ["C", 0.1694, 0.1695, 0.0126], ["C", 0.3336, 0.5026, 0.0138], ["C", 0.5015, 0.835, 0.0129], ["C", 0.5003, 0.3338, 0.0138], ["C", 0.6659, 0.6658, 0.014], ["C", 0.8325, 0.0019, 0.0127], ["C", 0.6673, 0.1676, 0.0134], ["C", 0.8336, 0.5023, 0.0136], ["C", 0.0008, 0.8341, 0.0131], ["C", 0.0013, 0.3365, 0.0134], ["Si", 0.1671, 0.6672, 0.0544], ["Si", 0.3343, 0.0003, 0.054], ["Si", 0.168, 0.168, 0.0548], ["Si", 0.3334, 0.5011, 0.0543], ["Si", 0.5, 0.8334, 0.0538], ["Si", 0.5004, 0.3333, 0.0543], ["Si", 0.6659, 0.666, 0.0544], ["Si", 0.8322, 0.0003, 0.0547], ["Si", 0.6665, 0.1668, 0.0541], ["Si", 0.8329, 0.5, 0.0543], ["Si", 0.0001, 0.8326, 0.0549], ["Si", 0.0002, 0.3344, 0.0542], ["C", 0.1667, 0.5, 0.0678], ["C", 0.3333, 0.8333, 0.0678], ["C", 0.1667, 1.0, 0.0678], ["C", 0.3333, 0.3333, 0.0678], ["C", 0.5, 0.6667, 0.0678], ["C", 0.5, 0.1667, 0.0678], ["C", 0.6667, 0.5, 0.0678], ["C", 0.8333, 0.8333, 0.0678], ["C", 0.6667, 1.0, 0.0678], ["C", 0.8333, 0.3333, 0.0678], ["C", 0.0, 0.6667, 0.0678], ["C", 0.0, 0.1667, 0.0678], ["Si", 0.1667, 0.5, 0.1087], ["Si", 0.3333, 0.8333, 0.1087], ["Si", 0.1667, 1.0, 0.1087], ["Si", 0.3333, 0.3333, 0.1087], ["Si", 0.5, 0.6667, 0.1087], ["Si", 0.5, 0.1667, 0.1087], ["Si", 0.6667, 0.5, 0.1087], ["Si", 0.8333, 0.8333, 0.1087], ["Si", 0.6667, 1.0, 0.1087], ["Si", 0.8333, 0.3333, 0.1087], ["Si", 0.0, 0.6667, 0.1087], ["Si", 0.0, 0.1667, 0.1087], ["C", 0.1667, 0.6667, 0.1223], ["C", 0.3333, 0.0, 0.1223], ["C", 0.1667, 0.1667, 0.1223], ["C", 0.3333, 0.5, 0.1223], ["C", 0.5, 0.8333, 0.1223], ["C", 0.5, 0.3333, 0.1223], ["C", 0.6667, 0.6667, 0.1223], ["C", 0.8333, 0.0, 0.1223], ["C", 0.6667, 0.1667, 0.1223], ["C", 0.8333, 0.5, 0.1223], ["C", 0.0, 0.8333, 0.1223], ["C", 0.0, 0.3333, 0.1223], ["Si", 0.1667, 0.6667, 0.163], ["Si", 0.3333, 0.0, 0.163], ["Si", 0.1667, 0.1667, 0.163], ["Si", 0.3333, 0.5, 0.163], ["Si", 0.5, 0.8333, 0.163], ["Si", 0.5, 0.3333, 0.163], ["Si", 0.6667, 0.6667, 0.163], ["Si", 0.8333, 0.0, 0.163], ["Si", 0.6667, 0.1667, 0.163], ["Si", 0.8333, 0.5, 0.163], ["Si", 0.0, 0.8333, 0.163], ["Si", 0.0, 0.3333, 0.163], ["C", 1.0, 0.5, 0.1765], ["C", 0.1667, 0.8333, 0.1765], ["C", 0.0, 0.0, 0.1765], ["C", 0.1667, 0.3333, 0.1765], ["C", 0.3333, 0.6667, 0.1765], ["C", 0.3333, 0.1667, 0.1765], ["C", 0.5, 0.5, 0.1765], ["C", 0.6667, 0.8333, 0.1765], ["C", 0.5, 1.0, 0.1765], ["C", 0.6667, 0.3333, 0.1765], ["C", 0.8333, 0.6667, 0.1765], ["C", 0.8333, 0.1667, 0.1765], ["Si", 1.0, 0.5, 0.2173], ["Si", 0.1667, 0.8333, 0.2173], ["Si", 0.0, 0.0, 0.2173], ["Si", 0.1667, 0.3333, 0.2173], ["Si", 0.3333, 0.6667, 0.2173], ["Si", 0.3333, 0.1667, 0.2173], ["Si", 0.5, 0.5, 0.2173], ["Si", 0.6667, 0.8333, 0.2173], ["Si", 0.5, 1.0, 0.2173], ["Si", 0.6667, 0.3333, 0.2173], ["Si", 0.8333, 0.6667, 0.2173], ["Si", 0.8333, 0.1667, 0.2173], ["C", 0.1667, 0.6667, 0.2309], ["C", 0.3333, 0.0, 0.2309], ["C", 0.1667, 0.1667, 0.2309], ["C", 0.3333, 0.5, 0.2309], ["C", 0.5, 0.8333, 0.2309], ["C", 0.5, 0.3333, 0.2309], ["C", 0.6667, 0.6667, 0.2309], ["C", 0.8333, 0.0, 0.2309], ["C", 0.6667, 0.1667, 0.2309], ["C", 0.8333, 0.5, 0.2309], ["C", 0.0, 0.8333, 0.2309], ["C", 0.0, 0.3333, 0.2309], ["H", 0.1667, 0.6667, 0.254], ["H", 0.3333, 0.0, 0.254], ["H", 0.1667, 0.1667, 0.254], ["H", 0.3333, 0.5, 0.254], ["H", 0.5, 0.8333, 0.254], ["H", 0.5, 0.3333, 0.254], ["H", 0.6667, 0.6667, 0.254], ["H", 0.8333, 0.0, 0.254], ["H", 0.6667, 0.1667, 0.254], ["H", 0.8333, 0.5, 0.254], ["H", 0.0, 0.8333, 0.254], ["H", 0.0, 0.3333, 0.254], ["O", 0.5159, 0.3538, 0.918], ["O", 0.4734, 0.8124, 0.9062], ["Sc", 0.7035, 0.4972, 0.8768], ["Ba", 0.847, 0.8918, 0.8436], ["Sc", 0.3205, 0.0003, 0.657], ["Sc", 0.982, 0.7973, 0.6532], ["O", 0.7353, 0.7119, 0.7449], ["O", 0.5911, 0.7108, 0.6788], ["Sc", 0.456, 0.9193, 0.871], ["Sc", 0.8724, 0.5256, 0.8202], ["Sc", 0.6742, 0.1967, 0.6543], ["O", 0.8065, 0.6295, 0.7934], ["O", 0.321, 0.6719, 0.9646], ["O", 0.001, 0.3537, 0.9123], ["O", 0.2636, 0.1509, 0.6765], ["O", 0.3709, 0.0101, 0.9101], ["O", 0.1544, 0.6681, 0.9152], ["O", 0.3549, 0.6798, 0.6283], ["O", 0.084, 0.6719, 0.8246], ["Sc", 0.6715, 0.2708, 0.7604], ["Sc", 0.0838, 0.0572, 0.7012], ["O", 0.2468, 0.8615, 0.8629], ["O", 0.0018, 0.5016, 0.6282], ["Ba", 0.319, 0.3205, 0.8153], ["Sc", 0.9312, 0.7605, 0.7616], ["Sc", 0.8483, 0.1446, 0.709], ["O", 0.8365, 0.1831, 0.6278], ["O", 0.4938, 0.4925, 0.9653], ["O", 0.6135, 0.1025, 0.8529], ["O", 0.8371, 0.1822, 0.9643], ["O", 0.0269, 0.8273, 0.9018], ["O", 0.7214, 0.44, 0.7376], ["Sc", 0.5702, 0.2159, 0.8211], ["Sc", 0.6542, 0.5531, 0.9359], ["Sc", 0.0018, 0.7024, 0.936], ["O", 0.1667, 0.3432, 0.6286], ["O", 0.7076, 0.1223, 0.7393], ["O", 0.0848, 0.5529, 0.6912], ["Sc", 0.8645, 0.0277, 0.6489], ["Ba", 0.3814, 0.726, 0.7975], ["O", 0.4941, 0.0026, 0.9635], ["O", 0.6716, 0.8206, 0.9647], ["O", 0.1676, 0.8328, 0.9643], ["O", 0.1665, 0.8473, 0.6279], ["O", 0.8218, 0.5253, 0.9172], ["Sc", 0.324, 0.316, 0.649], ["Sc", 0.8407, 0.3477, 0.9374], ["O", 0.6917, 0.1932, 0.9118], ["O", 0.9003, 0.0006, 0.7254], ["Sc", 0.4202, 0.2431, 0.7068], ["O", 0.8609, 0.6645, 0.8547], ["O", 0.8817, 0.4441, 0.8624], ["O", 0.8166, 0.6373, 0.6844], ["Sc", 0.6377, 0.5709, 0.6582], ["Sc", 0.0473, 0.6715, 0.8717], ["O", 0.8325, 0.3205, 0.6841], ["Sc", 0.513, 0.1758, 0.9345], ["O", 0.5724, 0.3641, 0.847], ["O", 0.001, 0.5084, 0.9648], ["O", 0.3833, 0.8549, 0.6835], ["Sc", 0.4389, 0.6201, 0.8815], ["Sc", 0.8759, 0.5157, 0.7066], ["Sc", 0.0316, 0.4002, 0.6605], ["O", 0.1299, 0.0234, 0.8468], ["Sc", 0.3028, 0.0258, 0.761], ["O", 0.0176, 0.203, 0.6801], ["O", 0.1871, 0.1764, 0.9063], ["O", 0.1016, 0.918, 0.7831], ["Sc", 0.1271, 0.3032, 0.8848], ["Sc", 0.3462, 0.8372, 0.9353], ["O", 0.9228, 0.1456, 0.8696], ["O", 0.681, 0.8603, 0.6271], ["O", 0.1782, 0.3452, 0.9648], ["O", 0.487, 0.7724, 0.8498], ["Sc", 0.8015, 0.2367, 0.8729], ["O", 0.3417, 0.1646, 0.6257], ["O", 0.0019, 0.989, 0.6259], ["O", 0.0138, 0.6799, 0.7348], ["O", 0.3813, 0.0233, 0.8046], ["O", 0.4895, 0.4885, 0.6257], ["O", 0.3464, 0.1754, 0.964], ["O", 0.4851, 0.1508, 0.738], ["O", 0.6712, 0.3333, 0.9648], ["Sc", 0.1955, 0.7529, 0.708], ["O", 0.5057, 0.141, 0.6823], ["O", 0.5018, 0.0046, 0.6295], ["O", 0.8347, 0.6727, 0.9648], ["O", 0.6288, 0.63, 0.896], ["Sc", 0.196, 0.0059, 0.8875], ["O", 0.7673, 0.3195, 0.8023], ["Sc", 0.6173, 0.53, 0.77], ["Sc", 0.3249, 0.3207, 0.9363], ["Sc", 0.1827, 0.9007, 0.822], ["O", 0.2779, 0.4466, 0.8578], ["O", 0.1398, 0.8792, 0.6856], ["Sc", 0.1682, 0.5047, 0.9375], ["O", 0.6641, 0.3374, 0.6281], ["O", 0.6936, 0.0159, 0.6805], ["O", 0.816, 0.665, 0.6267], ["O", 0.9095, 0.908, 0.6757], ["O", 0.2351, 0.1319, 0.7336], ["O", 0.478, 0.4133, 0.6813], ["O", 0.46, 0.5519, 0.7865], ["Ba", 0.7651, 0.9798, 0.9244], ["Sc", 0.5066, 0.8146, 0.6554], ["O", 0.3035, 0.4741, 0.9137], ["Sc", 0.7584, 0.7973, 0.7063], ["Sc", 0.5183, 0.009, 0.7146], ["O", 0.337, 0.8696, 0.7421], ["O", 0.5253, 0.3135, 0.785]]}, "structure_after_r2scan": {"lattice_angstrom": [[9.228, 5.328, 0.0], [-9.228, 5.328, 0.0], [0.0, 0.0, 46.342]], "sites_fractional": [["Si", 0.9999, 0.5013, 0.5928], ["Si", 0.1662, 0.8328, 0.5916], ["Si", 0.0027, 0.9982, 0.5904], ["Si", 0.1653, 0.3352, 0.5922], ["Si", 0.336, 0.6678, 0.5928], ["Si", 0.3355, 0.1652, 0.5902], ["Si", 0.4959, 0.4975, 0.5903], ["Si", 0.6685, 0.8374, 0.5912], ["Si", 0.4997, 0.9992, 0.5925], ["Si", 0.666, 0.3354, 0.5926], ["Si", 0.8284, 0.6643, 0.5908], ["Si", 0.8347, 0.1711, 0.5914], ["C", 0.1678, 0.667, 0.579], ["C", 0.3338, 0.998, 0.5779], ["C", 0.1682, 0.1683, 0.5782], ["C", 0.3311, 0.5, 0.5779], ["C", 0.501, 0.8351, 0.5782], ["C", 0.5008, 0.3335, 0.5773], ["C", 0.6636, 0.6673, 0.5779], ["C", 0.8363, 0.0036, 0.578], ["C", 0.6659, 0.1673, 0.5789], ["C", 0.8328, 0.4999, 0.5783], ["C", 0.9987, 0.8303, 0.5775], ["C", 0.0002, 0.3351, 0.5782], ["Si", 0.1668, 0.6665, 0.5378], ["Si", 0.3336, 0.9992, 0.5371], ["Si", 0.1669, 0.1673, 0.5372], ["Si", 0.3325, 0.4999, 0.5373], ["Si", 0.4999, 0.8336, 0.5374], ["Si", 0.5005, 0.3333, 0.537], ["Si", 0.6657, 0.6667, 0.5371], ["Si", 0.8338, 0.0009, 0.5372], ["Si", 0.6663, 0.1666, 0.5376], ["Si", 0.8332, 0.4996, 0.5375], ["Si", 0.9997, 0.8323, 0.537], ["Si", 0.0002, 0.3337, 0.5374], ["C", 0.1667, 0.5, 0.5236], ["C", 0.3333, 0.8333, 0.5236], ["C", 0.1667, 1.0, 0.5236], ["C", 0.3333, 0.3333, 0.5236], ["C", 0.5, 0.6667, 0.5236], ["C", 0.5, 0.1667, 0.5236], ["C", 0.6667, 0.5, 0.5236], ["C", 0.8333, 0.8333, 0.5236], ["C", 0.6667, 1.0, 0.5236], ["C", 0.8333, 0.3333, 0.5236], ["C", 0.0, 0.6667, 0.5236], ["C", 0.0, 0.1667, 0.5236], ["Si", 0.1667, 0.5, 0.4827], ["Si", 0.3333, 0.8333, 0.4827], ["Si", 0.1667, 1.0, 0.4827], ["Si", 0.3333, 0.3333, 0.4827], ["Si", 0.5, 0.6667, 0.4827], ["Si", 0.5, 0.1667, 0.4827], ["Si", 0.6667, 0.5, 0.4827], ["Si", 0.8333, 0.8333, 0.4827], ["Si", 0.6667, 1.0, 0.4827], ["Si", 0.8333, 0.3333, 0.4827], ["Si", 0.0, 0.6667, 0.4827], ["Si", 0.0, 0.1667, 0.4827], ["C", 0.1667, 0.6667, 0.4691], ["C", 0.3333, 0.0, 0.4691], ["C", 0.1667, 0.1667, 0.4691], ["C", 0.3333, 0.5, 0.4691], ["C", 0.5, 0.8333, 0.4691], ["C", 0.5, 0.3333, 0.4691], ["C", 0.6667, 0.6667, 0.4691], ["C", 0.8333, 0.0, 0.4691], ["C", 0.6667, 0.1667, 0.4691], ["C", 0.8333, 0.5, 0.4691], ["C", 0.0, 0.8333, 0.4691], ["C", 0.0, 0.3333, 0.4691], ["Si", 0.1667, 0.6667, 0.4283], ["Si", 0.3333, 0.0, 0.4283], ["Si", 0.1667, 0.1667, 0.4283], ["Si", 0.3333, 0.5, 0.4283], ["Si", 0.5, 0.8333, 0.4283], ["Si", 0.5, 0.3333, 0.4283], ["Si", 0.6667, 0.6667, 0.4283], ["Si", 0.8333, 0.0, 0.4283], ["Si", 0.6667, 0.1667, 0.4283], ["Si", 0.8333, 0.5, 0.4283], ["Si", 0.0, 0.8333, 0.4283], ["Si", 0.0, 0.3333, 0.4283], ["C", 1.0, 0.5, 0.4149], ["C", 0.1667, 0.8333, 0.4149], ["C", 0.0, 0.0, 0.4149], ["C", 0.1667, 0.3333, 0.4149], ["C", 0.3333, 0.6667, 0.4149], ["C", 0.3333, 0.1667, 0.4149], ["C", 0.5, 0.5, 0.4149], ["C", 0.6667, 0.8333, 0.4149], ["C", 0.5, 1.0, 0.4149], ["C", 0.6667, 0.3333, 0.4149], ["C", 0.8333, 0.6667, 0.4149], ["C", 0.8333, 0.1667, 0.4149], ["Si", 1.0, 0.5, 0.374], ["Si", 0.1667, 0.8333, 0.374], ["Si", 0.0, 0.0, 0.374], ["Si", 0.1667, 0.3333, 0.374], ["Si", 0.3333, 0.6667, 0.374], ["Si", 0.3333, 0.1667, 0.374], ["Si", 0.5, 0.5, 0.374], ["Si", 0.6667, 0.8333, 0.374], ["Si", 0.5, 1.0, 0.374], ["Si", 0.6667, 0.3333, 0.374], ["Si", 0.8333, 0.6667, 0.374], ["Si", 0.8333, 0.1667, 0.374], ["C", 0.1667, 0.6667, 0.3604], ["C", 0.3333, 0.0, 0.3604], ["C", 0.1667, 0.1667, 0.3604], ["C", 0.3333, 0.5, 0.3604], ["C", 0.5, 0.8333, 0.3604], ["C", 0.5, 0.3333, 0.3604], ["C", 0.6667, 0.6667, 0.3604], ["C", 0.8333, 0.0, 0.3604], ["C", 0.6667, 0.1667, 0.3604], ["C", 0.8333, 0.5, 0.3604], ["C", 0.0, 0.8333, 0.3604], ["C", 0.0, 0.3333, 0.3604], ["H", 0.1667, 0.6667, 0.3373], ["H", 0.3333, 0.0, 0.3373], ["H", 0.1667, 0.1667, 0.3373], ["H", 0.3333, 0.5, 0.3373], ["H", 0.5, 0.8333, 0.3373], ["H", 0.5, 0.3333, 0.3373], ["H", 0.6667, 0.6667, 0.3373], ["H", 0.8333, 0.0, 0.3373], ["H", 0.6667, 0.1667, 0.3373], ["H", 0.8333, 0.5, 0.3373], ["H", 0.0, 0.8333, 0.3373], ["H", 0.0, 0.3333, 0.3373], ["Si", 0.9998, 0.5013, 0.0004], ["Si", 0.1692, 0.8334, 0.9993], ["Si", 0.9991, 0.9996, 0.0074], ["Si", 0.1665, 0.3349, 0.9996], ["Si", 0.332, 0.6661, 0.9996], ["Si", 0.3368, 0.165, 0.9991], ["Si", 0.4972, 0.4972, 1.0], ["Si", 0.6637, 0.8263, 0.9988], ["Si", 0.5003, 0.9985, 0.9989], ["Si", 0.6659, 0.3321, 0.9999], ["Si", 0.8293, 0.6646, 0.9999], ["Si", 0.8334, 0.1695, 0.999], ["C", 0.166, 0.667, 0.0138], ["C", 0.3337, 0.999, 0.0131], ["C", 0.1684, 0.167, 0.0127], ["C", 0.3324, 0.4998, 0.0135], ["C", 0.5001, 0.8325, 0.0128], ["C", 0.4993, 0.3317, 0.0136], ["C", 0.6647, 0.6633, 0.0138], ["C", 0.8314, 0.9996, 0.0128], ["C", 0.6659, 0.1653, 0.0132], ["C", 0.8327, 0.4999, 0.0134], ["C", 0.9998, 0.832, 0.013], ["C", 0.0002, 0.3338, 0.0133], ["Si", 0.1669, 0.6668, 0.0542], ["Si", 0.334, 0.9997, 0.0539], ["Si", 0.1677, 0.1674, 0.0548], ["Si", 0.3332, 0.5005, 0.0541], ["Si", 0.4996, 0.8328, 0.0537], ["Si", 0.5003, 0.3328, 0.0541], ["Si", 0.6655, 0.6652, 0.0542], ["Si", 0.8322, 1.0, 0.0546], ["Si", 0.6662, 0.1664, 0.0539], ["Si", 0.8325, 0.4995, 0.0541], ["Si", 0.9999, 0.8324, 0.0549], ["Si", 0.0, 0.334, 0.0541], ["C", 0.1667, 0.5, 0.0678], ["C", 0.3333, 0.8333, 0.0678], ["C", 0.1667, 1.0, 0.0678], ["C", 0.3333, 0.3333, 0.0678], ["C", 0.5, 0.6667, 0.0678], ["C", 0.5, 0.1667, 0.0678], ["C", 0.6667, 0.5, 0.0678], ["C", 0.8333, 0.8333, 0.0678], ["C", 0.6667, 1.0, 0.0678], ["C", 0.8333, 0.3333, 0.0678], ["C", 0.0, 0.6667, 0.0678], ["C", 0.0, 0.1667, 0.0678], ["Si", 0.1667, 0.5, 0.1087], ["Si", 0.3333, 0.8333, 0.1087], ["Si", 0.1667, 1.0, 0.1087], ["Si", 0.3333, 0.3333, 0.1087], ["Si", 0.5, 0.6667, 0.1087], ["Si", 0.5, 0.1667, 0.1087], ["Si", 0.6667, 0.5, 0.1087], ["Si", 0.8333, 0.8333, 0.1087], ["Si", 0.6667, 1.0, 0.1087], ["Si", 0.8333, 0.3333, 0.1087], ["Si", 0.0, 0.6667, 0.1087], ["Si", 0.0, 0.1667, 0.1087], ["C", 0.1667, 0.6667, 0.1223], ["C", 0.3333, 0.0, 0.1223], ["C", 0.1667, 0.1667, 0.1223], ["C", 0.3333, 0.5, 0.1223], ["C", 0.5, 0.8333, 0.1223], ["C", 0.5, 0.3333, 0.1223], ["C", 0.6667, 0.6667, 0.1223], ["C", 0.8333, 0.0, 0.1223], ["C", 0.6667, 0.1667, 0.1223], ["C", 0.8333, 0.5, 0.1223], ["C", 0.0, 0.8333, 0.1223], ["C", 0.0, 0.3333, 0.1223], ["Si", 0.1667, 0.6667, 0.163], ["Si", 0.3333, 0.0, 0.163], ["Si", 0.1667, 0.1667, 0.163], ["Si", 0.3333, 0.5, 0.163], ["Si", 0.5, 0.8333, 0.163], ["Si", 0.5, 0.3333, 0.163], ["Si", 0.6667, 0.6667, 0.163], ["Si", 0.8333, 0.0, 0.163], ["Si", 0.6667, 0.1667, 0.163], ["Si", 0.8333, 0.5, 0.163], ["Si", 0.0, 0.8333, 0.163], ["Si", 0.0, 0.3333, 0.163], ["C", 1.0, 0.5, 0.1765], ["C", 0.1667, 0.8333, 0.1765], ["C", 0.0, 0.0, 0.1765], ["C", 0.1667, 0.3333, 0.1765], ["C", 0.3333, 0.6667, 0.1765], ["C", 0.3333, 0.1667, 0.1765], ["C", 0.5, 0.5, 0.1765], ["C", 0.6667, 0.8333, 0.1765], ["C", 0.5, 1.0, 0.1765], ["C", 0.6667, 0.3333, 0.1765], ["C", 0.8333, 0.6667, 0.1765], ["C", 0.8333, 0.1667, 0.1765], ["Si", 1.0, 0.5, 0.2173], ["Si", 0.1667, 0.8333, 0.2173], ["Si", 0.0, 0.0, 0.2173], ["Si", 0.1667, 0.3333, 0.2173], ["Si", 0.3333, 0.6667, 0.2173], ["Si", 0.3333, 0.1667, 0.2173], ["Si", 0.5, 0.5, 0.2173], ["Si", 0.6667, 0.8333, 0.2173], ["Si", 0.5, 1.0, 0.2173], ["Si", 0.6667, 0.3333, 0.2173], ["Si", 0.8333, 0.6667, 0.2173], ["Si", 0.8333, 0.1667, 0.2173], ["C", 0.1667, 0.6667, 0.2309], ["C", 0.3333, 0.0, 0.2309], ["C", 0.1667, 0.1667, 0.2309], ["C", 0.3333, 0.5, 0.2309], ["C", 0.5, 0.8333, 0.2309], ["C", 0.5, 0.3333, 0.2309], ["C", 0.6667, 0.6667, 0.2309], ["C", 0.8333, 0.0, 0.2309], ["C", 0.6667, 0.1667, 0.2309], ["C", 0.8333, 0.5, 0.2309], ["C", 0.0, 0.8333, 0.2309], ["C", 0.0, 0.3333, 0.2309], ["H", 0.1667, 0.6667, 0.254], ["H", 0.3333, 0.0, 0.254], ["H", 0.1667, 0.1667, 0.254], ["H", 0.3333, 0.5, 0.254], ["H", 0.5, 0.8333, 0.254], ["H", 0.5, 0.3333, 0.254], ["H", 0.6667, 0.6667, 0.254], ["H", 0.8333, 0.0, 0.254], ["H", 0.6667, 0.1667, 0.254], ["H", 0.8333, 0.5, 0.254], ["H", 0.0, 0.8333, 0.254], ["H", 0.0, 0.3333, 0.254], ["O", 0.5136, 0.3455, 0.9175], ["O", 0.4692, 0.8024, 0.9066], ["Sc", 0.6977, 0.4829, 0.8774], ["Ba", 0.8406, 0.8788, 0.8456], ["Sc", 0.3177, 0.9916, 0.6564], ["Sc", 0.9796, 0.7846, 0.6527], ["O", 0.7311, 0.6943, 0.7447], ["O", 0.5909, 0.6972, 0.6776], ["Sc", 0.4516, 0.9094, 0.8716], ["Sc", 0.8661, 0.5102, 0.821], ["Sc", 0.6699, 0.1875, 0.6535], ["O", 0.803, 0.6116, 0.7932], ["O", 0.3187, 0.665, 0.9644], ["O", 0.9967, 0.3463, 0.9121], ["O", 0.2589, 0.1399, 0.6763], ["O", 0.3684, 0.0009, 0.9098], ["O", 0.1518, 0.6602, 0.9152], ["O", 0.3542, 0.6758, 0.6276], ["O", 0.0795, 0.6536, 0.8252], ["Sc", 0.6696, 0.2578, 0.7604], ["Sc", 0.0791, 0.0404, 0.7009], ["O", 0.2417, 0.848, 0.863], ["O", 0.9988, 0.4968, 0.6278], ["Ba", 0.3206, 0.302, 0.8173], ["Sc", 0.9266, 0.7429, 0.7614], ["Sc", 0.8451, 0.1312, 0.7082], ["O", 0.8366, 0.1781, 0.6278], ["O", 0.4911, 0.487, 0.9649], ["O", 0.6127, 0.0905, 0.8535], ["O", 0.8351, 0.177, 0.9642], ["O", 0.0214, 0.8164, 0.9017], ["O", 0.7194, 0.4262, 0.7375], ["Sc", 0.5693, 0.2001, 0.8211], ["Sc", 0.6533, 0.5423, 0.9362], ["Sc", 0.9998, 0.6949, 0.9363], ["O", 0.1642, 0.3366, 0.6282], ["O", 0.7071, 0.1129, 0.7386], ["O", 0.0825, 0.5407, 0.6903], ["Sc", 0.8629, 0.0184, 0.6487], ["Ba", 0.3557, 0.6879, 0.8017], ["O", 0.4925, 0.9975, 0.9634], ["O", 0.6704, 0.8173, 0.9647], ["O", 0.166, 0.8287, 0.964], ["O", 0.1643, 0.8417, 0.6272], ["O", 0.8212, 0.5171, 0.917], ["Sc", 0.3187, 0.3062, 0.6491], ["Sc", 0.8375, 0.3399, 0.9377], ["O", 0.6872, 0.1863, 0.9122], ["O", 0.8942, 0.9837, 0.7246], ["Sc", 0.416, 0.2288, 0.7068], ["O", 0.855, 0.6499, 0.8548], ["O", 0.8777, 0.4316, 0.863], ["O", 0.8162, 0.6231, 0.6836], ["Sc", 0.6362, 0.5535, 0.6572], ["Sc", 0.0409, 0.6579, 0.8723], ["O", 0.8296, 0.3081, 0.6833], ["Sc", 0.5086, 0.1675, 0.9347], ["O", 0.5743, 0.3528, 0.8464], ["O", 0.9986, 0.5034, 0.9646], ["O", 0.3813, 0.8454, 0.6829], ["Sc", 0.437, 0.6121, 0.8825], ["Sc", 0.8742, 0.5016, 0.7062], ["Sc", 0.0258, 0.3878, 0.659], ["O", 0.1273, 0.0113, 0.8464], ["Sc", 0.3013, 0.0103, 0.761], ["O", 0.0142, 0.1893, 0.6794], ["O", 0.1898, 0.1703, 0.9055], ["O", 0.0997, 0.8978, 0.7828], ["Sc", 0.1255, 0.2962, 0.885], ["Sc", 0.3427, 0.8295, 0.9358], ["O", 0.9217, 0.135, 0.8702], ["O", 0.6794, 0.8571, 0.6266], ["O", 0.1736, 0.3363, 0.9645], ["O", 0.486, 0.763, 0.8506], ["Sc", 0.8001, 0.2263, 0.8736], ["O", 0.3408, 0.1601, 0.6255], ["O", 0.0013, 0.9854, 0.6256], ["O", 0.0111, 0.6673, 0.7339], ["O", 0.3772, 0.0095, 0.8053], ["O", 0.4841, 0.4808, 0.6256], ["O", 0.3428, 0.169, 0.9639], ["O", 0.483, 0.1383, 0.7381], ["O", 0.6684, 0.3318, 0.9644], ["Sc", 0.1935, 0.7403, 0.7073], ["O", 0.5022, 0.1299, 0.6822], ["O", 0.4999, 0.0001, 0.629], ["O", 0.8332, 0.668, 0.9646], ["O", 0.626, 0.619, 0.8961], ["Sc", 0.1918, 0.9944, 0.8875], ["O", 0.7662, 0.3041, 0.8025], ["Sc", 0.6134, 0.5146, 0.7703], ["Sc", 0.3222, 0.3132, 0.9363], ["Sc", 0.1777, 0.8858, 0.822], ["O", 0.2742, 0.4411, 0.8574], ["O", 0.1377, 0.8678, 0.6849], ["Sc", 0.1644, 0.4963, 0.9378], ["O", 0.6628, 0.3339, 0.6281], ["O", 0.6896, 0.0048, 0.6798], ["O", 0.8138, 0.6598, 0.6261], ["O", 0.9053, 0.8938, 0.6749], ["O", 0.2298, 0.111, 0.7332], ["O", 0.4773, 0.3985, 0.6809], ["O", 0.4537, 0.5317, 0.7874], ["Ba", 0.7586, 0.9738, 0.9248], ["Sc", 0.506, 0.8041, 0.6551], ["O", 0.2977, 0.4644, 0.9134], ["Sc", 0.7551, 0.7789, 0.7055], ["Sc", 0.5156, 0.9971, 0.7143], ["O", 0.3345, 0.8578, 0.7411], ["O", 0.5236, 0.2977, 0.785]]}, "definitions": "The barrier for holes is the channel's valence edge less the insulator's, and that for electrons is the insulator's conduction edge less the channel's. By our own rule, the glass's valence edge passes over one filled level for every 20 anions, which in oxides usually puts it 0.2 to 0.7 eV under the highest, and with nitrogen can put it further. Its conduction edge passes over up to as many empty levels that are spread over fewer than ten atoms.", "run_times": ["r²SCAN and HSE06 on the channel's crystal (8 atoms): 8 s on 16 vCPUs (Intel Xeon).", "melt, quench and vibrations of the glass with PET-MAD, 6 runs (103 atoms): 1,893 to 2,039 s each on 4 vCPUs (AMD EPYC).", "r²SCAN relaxation of the glass in the DFT code, 6 runs (103 atoms): 103 to 408 s each on 16 vCPUs (AMD EPYC).", "levels of the glass in the DFT code, once with HSE06 and twice with dielectric-dependent PBE0, 6 runs (103 atoms): 281 to 485 s each on 16 vCPUs (AMD EPYC).", "melt and quench of the insulator on the channel with PET-MAD, 10 runs (278 atoms): 634 to 1,672 s each on 16 vCPUs (AMD EPYC, Intel Xeon).", "r²SCAN relaxation of the stack in the DFT code, 10 runs (374 atoms): 178 to 445 s each on 16 vCPUs (AMD EPYC, Intel Xeon)."]}